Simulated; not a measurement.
{"formula": "In2Po5", "space_group": "C2/m", "property": "refractive index and optical absorption", "method": {"name": "r²SCAN+rVV10 by independent particles, moved to HSE06's gap, without excitons, local fields, phonons or spin–orbit coupling", "program": "dft", "known_error": "In our test on PbTe, whose gap spin–orbit coupling nearly closes, this method falsely made it a solar cell of 28% efficiency."}, "notes": ["Local fields would lower the index and the absorption most for light polarised perpendicular to its layers. In our tests on four layered semiconductors, that index less the one within the layers was 0.2 to 0.6 too high, so a large birefringence may be half the real one, and a small one many times too small or of the wrong sign. If p, d or f levels of Po form a band edge, spin–orbit coupling mixes them, which can brighten a weak or forbidden transition, though not one that parity forbids, and can shrink the spread between polarisations.", "The onsets share the error of HSE06's gap. We have no test against measurement on compounds of Po or At, and in our tests on 56 of Tl, Pb or Bi, HSE06 without spin–orbit coupling missed the measured gap by 0.5 eV on average, and was usually too wide.", "Coordinates of k are in the reciprocal axes of the conventional cell.", "The remaining notes are on the crystal's structure and ground state.", "Nearly all the compounds of Po from which the hull is built are copies of like elements' compounds, so a missing competing phase is likelier than usual.", "Without spin–orbit coupling, the gap in r²SCAN+rVV10 of a compound of Pb, Bi or Po can be far wider than the real one, as it is in PbTe and Bi₂Te₃.", "With spin–orbit coupling a gap in r²SCAN+rVV10 is usually too narrow, so it needn't be nearer the real one than the gap without."], "caution": "Some of these results are doubtful; see the notes after them.", "structure": {"cell": {"a": 13.767, "b": 4.483, "c": 10.175, "beta": 124.05}, "sites": [["In", "4i", 0.3825, 0, 0.597], ["Po", "2a", 0, 0, 0], ["Po", "4i", 0.1795, 0, 0.6248], ["Po", "4i", 0.3944, 0, 0.1084]], "relaxed_in": "r²SCAN+rVV10", "starting_structure": "a guess, made by putting other elements into another crystal's structure, with its cell estimated from like compounds, by learned potentials and a fit to DFT's volumes"}, "values": {"refractive_index_at_long_wavelengths": 4.22, "electronic_permittivity": 17.8, "refractive_index_at_589_nm": 4.61, "refractive_index_at_589_nm_by_polarisation": {"along b": 4.75, "at 20° from c": 4.45, "at 14° from a": 4.74}, "birefringence_at_long_wavelengths": 1.04, "birefringence_at_589_nm": 0.304, "abbe_number": null, "onset_of_direct_absorption_at_1_per_μm_eV": 0.94, "onset_above_band_gap_eV": 0.21, "onset_of_direct_absorption_at_10_per_μm_eV": 1.23, "direct_absorption_at_589_nm_per_μm": 52, "efficiency_of_an_ideal_solar_cell_0.5_μm_thick_by_direct_absorption_percent": 20.6}, "ground_state": {"method": "r²SCAN+rVV10", "program": "dft", "energy_above_hull_meV_per_atom": 0, "magnetic_order": "none"}, "notes_on_the_results": {"notes": ["Spin–orbit coupling takes much of HSE06's gap, so this spectrum, which lacks it, may be far from the real one.", "Every transition is moved up by 0.17 eV, which makes the least direct gap 0.94 eV, as in HSE06. The band gap in HSE06 is 0.73 eV, and without phonons nothing is absorbed between the two.", "The transition across r²SCAN+rVV10's least direct gap, at the zone-boundary point k = (1, 0, −0.5), is weak: its Kane energy 2|p|²/m is 0.99 eV, as a mean over polarisations. The first transition at that point whose mean Kane energy is 1 eV or more lies 0.47 eV higher.", "Some polarisation reaches 1 per μm at 0.94 eV, and at 1.14 eV all of them do, a spread of 0.21 eV. The first polarisation lies at 12° from c and the last at 51° from a, 86° apart.", "Up to 8 eV, the mean ε₂, smoothed by 0.1 eV, has a peak of 24 at 2.4 eV.", "Light of 589 nm lies above the direct gap, so the index there is the real part of a complex one, which we haven't tested and which can change fast with the wavelength. The mean index doesn't rise from 656 nm to 486, where it is 5.06 and 3.89, so it has no Abbe number.", "Sunlight (AM1.5G) offers 59.0 mA/cm² above the band gap of 0.73 eV, of which a film 500 nm thick on a mirror, with no reflection at its front, absorbs 50.2 by direct transitions. With only the radiative loss of a perfect absorber with that gap, a film's efficiency would be 20.6%.", "Spin–orbit coupling, which is left out, leaves little or no band gap, and may move the onsets too. A solar cell's efficiency could be far from this one."]}, "run_times": {"this_property": ["HSE06 single point with band energies (7 atoms, 72 k-points, bands at 9 k-points): 69 s on 16 vCPUs (Intel Xeon).", "r²SCAN+rVV10 single point with independent-particle optics, 2 runs (7 atoms, 135 k-points): 1.7 min (1 k-point for the optics, 13 empty bands) and 28 min (45 empty bands, k·p interpolation between the k-points) on 4 vCPUs (Intel Xeon).", "Together these used 2.3 vCPU-hours."]}}